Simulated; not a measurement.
{"formula": "NdIrSi3", "space_group": "I4mm", "property": "electric field gradients and quadrupole couplings", "method": {"name": "r²SCAN", "program": "our DFT code", "known_error": "These runs use's own PAW data, which differ from the ground state's."}, "notes": ["The gradients are for atoms at rest. Vzz is the tensor's principal value of largest size. A coupling is the size of eQVzz/h, for the isotope's tabulated quadrupole moment Q (Stone, IAEA, INDC(NDS)-0833, 2021). A site's number counts its element's sites in the structure's order.", "Spin–orbit coupling is left out, which can move the gradients at and beside Ir. In our tests it moved some heavy elements' by next to nothing, and Bi's in Bi₂Se₃ by over half.", "In our tests on five metals of lanthanides with 4f in the core, each relaxed in both codes, our DFT code's and VASP's gradients at atoms other than the lanthanide and Pt differed by up to a quarter, and small ones and their asymmetries by more.", "Any hyperfine field from the 4f moments of Nd is left out.", "The remaining notes are on the crystal's structure and ground state.", "Nd is calculated as trivalent, with its 4f electrons held in the core, so their moment and levels are left out. Its PAW file is pslibrary's, regenerated with an added f projector that was set by agreement with VASP.", "The ground state's values with spin–orbit coupling are our DFT code's without it, plus the changes that VASP finds in r²SCAN, since our DFT code can't add it with our PAW files that hold 4f electrons in the core."], "caution": "Some of these results are doubtful; see the notes after them.", "values": {"sites": {"Nd": {"Vzz_1e21_V_per_m2": null}, "Ir": {"Vzz_1e21_V_per_m2": -10.1, "asymmetry": 0.0, "Vzz_axis": "along c (towards a neighbouring Si)", "isotope": "191Ir", "quadrupole_coupling_size_MHz": 199, "highest_NQR_line_MHz": 99.7}, "Si1": {"Vzz_1e21_V_per_m2": -4.09, "asymmetry": 0.0}, "Si2": {"Vzz_1e21_V_per_m2": 6.09, "asymmetry": 0.12}}}, "structure": {"cell": {"a": 4.246, "c": 9.818}, "sites": [["Nd", "2a", 0, 0, 0], ["Ir", "2a", 0, 0, 0.3445], ["Si", "2a", 0, 0, 0.5848], ["Si", "4b", 0, 0.5, 0.2357]], "relaxed_in": "r²SCAN", "starting_structure": "a calculated one from the Materials Project"}, "ground_state": {"method": "r²SCAN", "program": "our DFT code", "energy_above_hull_meV_per_atom": 0, "magnetic_order_without_4f_moments": "none"}, "notes_on_the_results": {"notes": ["In 10²¹ V/m², Vzz comes out as +2.97 (asymmetry 0.00) at Nd. That isn't given as a value, since the 4f electrons are frozen as a round shell, which leaves out their own gradient.", "By Löwdin's projections in our DFT code, Ir's d orbitals hold 8.13 electrons, and dxy + dx²−y² − (dxz + dyz)/2 − dz² is −0.04, with z along the axis of Vzz. These counts move charge from anions to cations, so they compare only between sites with like neighbours, and to about 0.03 electron. A positive imbalance makes Vzz more positive, but uneven p orbitals, which aren't counted, often outweigh it.", "The gradient at Ir is less sure than the known error says.", "At Si1 and Si2, a coarser mesh of k-points may change the gradient by up to a quarter, or by 0.04 × 10²¹ V/m² where it is small."]}, "run_times": {"this_property": ["Our DFT code, r²SCAN single point with electric field gradients (5 atoms, 4,500 k-points): 38 s on 4 vCPUs (Intel Xeon).", "Our DFT code, r²SCAN single point with electric field gradients on a coarser k-mesh as a check (5 atoms, 2,025 k-points): 16 s on 4 vCPUs (Intel Xeon).", "Our DFT code, r²SCAN single point (5 atoms, 972 k-points): 11 s on 4 vCPUs (AMD EPYC).", "Together these used 4.3 vCPU-minutes."]}}